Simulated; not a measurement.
{"formula": "Sr2Ag6P5", "space_group": "I4/mmm", "property": "optical response and colour of a metal", "method": {"name": "r²SCAN", "program": "dft", "known_error": "In our tests on 21 metals, its reflectance near 633 nm missed the measured one by 4 percentage points in the median, but by 19 to 28 in copper, TiN and AuAl₂, and in an earlier test by 38 in VN."}, "notes": ["The spectrum is that of independent particles, without local fields or spin–orbit coupling. The free electrons' damping isn't calculated, but taken as 0.1 eV. The transitions between bands are smeared by 0.1 eV, and their lifetimes, which would smooth peaks and dips, are left out.", "A reflectance is a flat surface's at normal incidence, and the colour is that of its mirror reflection in daylight. They and ε are means over polarisations. The film is free-standing and has that mean ε, and the sunlight is AM1.5G. The sphere is far smaller than the wavelength, and a value for a range is a mean over photon energy. The dip is the lowest clear local minimum from 390 to 750 nm, and its place is only rough.", "r²SCAN puts the filled d bands of Ag too high, so any transitions from them begin too low, in a true metal by some tenths of an eV.", "The lowest plasmon is taken as the first energy at which ε₁ rises through zero with an ε₂ under 2, or under 5 if that zero is sharp. The strongest peak of energy loss can lie far higher. Over 8 eV ε₁ often grazes zero, so the plasmon can be many eV wide, and another zero could have counted. Its energy hasn't been tested against measurement."], "values": {"unscreened_plasma_energy_of_free_electrons_eV": 2.96, "least_unscreened_plasma_energy_over_polarisations_eV": 2.66, "polarisation_of_plasmon_and_onset": "across c", "lowest_plasmon_eV": 13.65, "interband_onset_eV": null, "reflectance_percent": {"450 nm": 37, "550 nm": 35, "633 nm": 32, "650 nm": 32}, "permittivity_at_633_nm": {"ε1": 5.4, "ε2": 8.5}, "dip_in_reflectance": {"wavelength_nm": 690, "reflectance_percent": 32}, "interband_ε2": {"0.5 eV": 13, "0.75 eV": 6.5, "1 eV": 8.2, "1.25 eV": 12, "1.5 eV": 11, "2 eV": 8.3, "3 eV": 9.7, "5 eV": 8.5}, "colour_CIELAB": {"L*": 65, "a*": -1, "b*": -2, "C*": 3}, "sunlight_absorbed_by_an_opaque_piece_percent": 62, "daylight_through_a_10_nm_film_percent": 45, "width_of_hyperbolic_range_eV": 0.0, "absorption_of_a_small_sphere_in_water_um2_per_um3": {"400 to 700 nm": 11, "700 to 1350 nm": 8.9}, "mean_interband_ε2_from_800_to_2500_nm": 9.5}, "structure": {"cell": {"a": 4.341, "c": 27.242}, "sites": [["Sr", "4e", 0, 0, 0.1496], ["Ag", "4d", 0, 0.5, 0.25], ["Ag", "8g", 0, 0.5, 0.0543], ["P", "2a", 0, 0, 0], ["P", "4e", 0, 0, 0.3055], ["P", "4e", 0, 0, 0.3874]], "relaxed_in": "r²SCAN", "starting_structure": "a guess, made by putting other elements into another crystal's structure, and relaxing or resizing it with learned potentials"}, "ground_state": {"method": "r²SCAN", "program": "dft", "energy_above_hull_meV_per_atom": 81, "magnetic_order": "none"}, "notes_on_the_results": {"notes": ["The free electrons' plasma energy is 2.96 eV (3.1 across c and 2.7 along c). The plasmon is given for light polarised across c, where the crystal conducts best. That polarisation's ε₁ first rises through zero at 1.07 eV, but with an ε₂ of 5.5 that is too damped to count as a plasmon. The lowest zero that is sharp, or has little loss, is the plasmon at 13.65 eV.", "Up to 8 eV, the mean ε₂ of the transitions between bands has local peaks of 12 at 1.3 eV and 11 at 4.1 eV. For light polarised across c, the ε₂ of the transitions between bands is already over 1 at 0.3 eV, the lowest energy that is looked at, so no onset is given. A clear window, in which it stays under 1 just above the plasmon, is looked for only where the plasmon lies under 5 eV.", "At 633 nm, by axis, ε is 6.8 + 3.9i across c and 2.6 + 18i along c. Depending on the polarisation, it reflects 24% across c and 50% along c, a contrast of 26 points.", "Between 0.5 and 5 eV, a small sphere of it in water absorbs with its most prominent peak at 1.01 eV, where its cross-section for each volume is 11 μm² per μm³ and ε is −1.4 + 6.1i for the polarisation that absorbs most. By 5 eV that cross-section has risen further, to 55. The sphere's plasmon needs ε₁ near −3.5 and a small ε₂.", "From 6.46 eV to 7.23 eV, ε₁ is negative for one polarisation and positive for another, and that is the widest of several such stretches. But to count as hyperbolic it has to be larger in size than ε₂ in both, and no such range is 0.05 eV wide. Within that stretch it comes nearest at 6.60 eV, where ε is −0.77 + 5.4i across c and 0.41 + 4.6i along c."]}, "run_times": {"this_property": ["r²SCAN single point with independent-particle optics (13 atoms, 256 k-points, 128-point k-mesh for the optics, 164 bands, k·p interpolation between the k-points): 1.7 min on 4 vCPUs (AMD EPYC)."]}}